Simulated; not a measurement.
{"material": "amorphous Sn₄₂Ga₃₈Zn₂₀ oxide", "nominal_atomic_percent": {"Ga": 14.56, "O": 61.69, "Sn": 16.09, "Zn": 7.66}, "how_its_cells_were_made": "The learned potential PET-MAD-S 1.6 cooled 6 melts of about 99 atoms (starting temperature 3200 to 3600 K) at 71 to 78 K/ps, with its pressure corrected to DFT's, to 45% of their starting temperature, and then to 300 K in a few ps. VASP, in r²SCAN+rVV10 without spin, then relaxed each glass's atoms and volume at 0 K. Springs kept the hot anions from pairing. So fast a quench leaves more disorder than a real glass has, and the composition may really crystallise or unmix.", "cell": "Number 3 of 6. One cell's values scatter about the glass's.", "atoms_in_the_cell": {"Ga": 16, "O": 64, "Sn": 16, "Zn": 8}, "structure": {"method": "A learned potential's quench, last relaxed in r²SCAN+rVV10 by our DFT code.", "cubic_cell_side_angstrom": 10.819, "positions_angstrom": {"Ga": [[6.15, 5.11, 3.0], [7.81, 7.18, 0.61], [1.75, 0.86, 1.6], [7.64, 3.85, 0.56], [0.57, 7.22, 4.46], [7.45, 3.4, 5.68], [1.44, 3.2, 7.78], [2.04, 6.28, 6.96], [3.49, 5.29, 9.3], [2.45, 5.41, 1.38], [3.33, 1.42, 4.65], [0.58, 0.87, 6.01], [7.76, 10.46, 8.73], [3.17, 4.74, 4.23], [8.91, 7.79, 8.36], [9.35, 9.8, 5.65]], "O": [[2.17, 0.15, 5.42], [2.17, 0.01, 10.53], [10.42, 10.53, 7.08], [2.91, 4.09, 2.51], [6.29, 10.34, 2.49], [5.1, 0.8, 4.52], [3.13, 3.84, 8.22], [10.14, 6.43, 8.55], [2.09, 9.62, 8.15], [2.29, 7.03, 0.57], [0.8, 2.66, 6.05], [1.62, 7.78, 5.96], [6.71, 9.26, 7.87], [9.63, 6.74, 0.46], [3.76, 4.8, 0.2], [4.63, 5.88, 3.75], [8.35, 8.14, 2.18], [2.27, 2.38, 0.46], [3.62, 5.64, 6.1], [7.14, 5.51, 1.44], [4.03, 8.73, 4.72], [1.62, 1.32, 8.18], [2.14, 6.45, 8.83], [1.45, 5.44, 4.39], [6.68, 7.5, 4.37], [6.53, 6.29, 6.72], [9.2, 10.69, 2.25], [5.09, 6.09, 9.07], [4.32, 0.01, 7.01], [4.02, 9.22, 1.56], [7.39, 1.1, 7.69], [4.32, 7.97, 7.22], [4.97, 1.18, 1.27], [10.09, 0.71, 4.73], [9.86, 6.14, 4.79], [6.39, 8.36, 0.1], [7.08, 0.37, 10.31], [7.23, 4.85, 4.49], [4.42, 9.57, 9.75], [10.36, 8.86, 4.38], [7.54, 6.96, 9.29], [7.62, 10.12, 5.17], [7.63, 2.08, 4.4], [2.97, 0.87, 2.94], [10.25, 1.04, 10.18], [3.49, 3.14, 5.15], [9.24, 9.46, 9.16], [0.2, 3.57, 9.09], [9.43, 3.91, 0.75], [6.16, 3.43, 7.09], [5.48, 3.4, 2.58], [6.01, 3.3, 10.71], [4.59, 1.77, 9.35], [0.82, 4.93, 6.95], [8.97, 4.17, 6.44], [7.88, 3.88, 9.23], [9.98, 3.71, 3.52], [0.87, 4.94, 0.54], [7.88, 2.09, 1.77], [8.92, 8.04, 6.55], [0.66, 8.69, 10.2], [0.21, 1.86, 1.88], [0.37, 7.13, 2.59], [1.16, 9.82, 1.91]], "Sn": [[3.36, 0.36, 8.78], [5.0, 7.06, 5.47], [10.2, 8.92, 2.37], [8.06, 6.53, 5.46], [2.37, 8.99, 0.5], [4.19, 2.98, 0.91], [6.44, 2.36, 8.93], [3.0, 9.33, 6.37], [0.5, 6.64, 10.15], [5.58, 10.15, 0.59], [6.24, 1.53, 2.97], [0.27, 2.92, 0.12], [5.61, 8.01, 8.92], [0.35, 10.44, 9.02], [9.44, 1.78, 3.2], [10.73, 4.33, 5.25]], "Zn": [[6.77, 5.3, 8.42], [10.13, 5.41, 1.97], [4.34, 3.84, 6.73], [8.74, 0.62, 0.55], [9.54, 4.53, 8.32], [4.18, 10.03, 3.3], [6.15, 10.75, 6.26], [7.34, 9.14, 3.52]]}}, "density": {"method": "The volume that VASP's r²SCAN+rVV10 gave after the learned potential's quench.", "known_error": "It was 4% from the measured density (root mean square) in 45 oxide glasses and dense films.", "g_per_cm3": 5.98}, "thermal_conductivity": {"method": "Calculated by the harmonic theory of Allen and Feldman, in r²SCAN+rVV10 without spin, by our plane-wave PAW DFT code. That relaxed the cell's atoms again at its volume, to 0.003 eV/Å, and found its force constants by perturbation theory, at 500 eV and Γ. They were interpolated to 4×4×4 wavevectors, with the long-ranged forces of the Born charges. A mode's diffusivity sums its couplings to the others by the heat flux, and we gave that sum's delta function a Gaussian's standard deviation of 1 meV, which is four spacings of the lower half of the modes. The modes have Bose–Einstein statistics, and the structure is frozen at every temperature. Anharmonicity, the long free paths of sound waves, any electrons' heat and a film's interfaces are left out.", "known_error": "It usually reads low, and it failed its check on films. For about 55 bulk oxide glasses at room temperature, it gave a median 0.8 of the measured value, and 0.65 to 1.1 for eight in ten. About a quarter of those were measured as diffusivities, which we multiplied by our own heat capacities. For 19 oxide and nitride films the median was 0.8 too, but that range was 0.5 to 1.6, and it predicted the changes between one laboratory's films no better than assuming none. In–Zn and In–Ga–Zn oxides read 0.45 to 0.75, and no oxide of Hf or Zr could be checked. Other temperatures are nearly unchecked, and the cold values can be much lower still, as Si₃N₄'s was at 100 K.", "at_300_k_w_per_m_k": 0.885, "along_x_y_and_z_at_300_k_w_per_m_k": [0.895, 0.924, 0.836], "by_temperature_w_per_m_k": {"100 K": 0.488, "150 K": 0.652, "200 K": 0.76, "250 K": 0.834, "300 K": 0.885, "400 K": 0.948, "500 K": 0.982, "600 K": 1.0}}, "dielectric_response": {"method": "Perturbation theory in r²SCAN+rVV10 by our DFT code, on a shifted 2×2×2 mesh, with the ions' part from the harmonic modes at Γ. One soft mode can dominate that part in a cell.", "known_error": "These weren't themselves checked against measurements. In 356 oxide cells both constants were a median 2% above those of a method in VASP, whose static constant erred by about 25% against measured oxides. That one was 1.6 to 1.8 times too high for five of nine films with much La or Zr, and only 0.4 to 0.6 of the four highest measured constants, those of Nb₂O₅, SrTa₂O₆, LaLuO₃ and a bismuth borate.", "electronic_dielectric_constant": 4.05, "static_dielectric_constant": 14.8, "mean_born_charges_e": {"Ga": 3.0, "O": -2.04, "Sn": 4.05, "Zn": 2.21}}, "run_times": ["r²SCAN+rVV10 relaxation, perturbation theory with a field and Allen–Feldman sums in our DFT code (104 atoms): 630 s on 16 vCPUs (AMD EPYC)."]}